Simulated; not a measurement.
{"material": "amorphous Si₅Te₇₇Se₁₈", "family": "selector and phase-change alloys", "design": {"base": "Te", "second": "Si", "second_percent": 5, "third": "Se", "third_percent": 18, "fourth": null, "fourth_percent": 0}, "nominal_atomic_percent": {"Se": 18.0, "Si": 5.0, "Te": 77.0}, "method": "One cell of this glass, which learned potentials quenched from the melt and DFT then relaxed. One cell's values scatter about the glass's. The melts were cooled under a load, which was chosen to bring six trial glasses near their measured densities. So fast a quench leaves more disorder than a real glass has, and the composition may really crystallise or unmix. VASP then calculated the cells in r²SCAN+rVV10 at one k-point, without spin. A cell counts as relaxed if no force is over 0.15 eV/Å. A learned potential proposes how the ions follow a strain or a field, and directions in which it slides are pinned. That can leave one cell's modulus a fifth too high. The moduli are Voigt's averages, an upper bound. Neighbours are counted within 0.4 Å of the sum of their covalent radii but not across four-membered rings, and their means are over the atoms. The mean bond length averages each kind of bond's median. The formation energy is from the elements' crystals and molecules, whose runs had their own cutoff and k-meshes, with no correction. The electrons' responses are plain r²SCAN's. The spectrum is of independent electrons on a finer mesh, with the empty bands raised by HSE06's shift. Tauc's line is fitted where α is 100,000 to 400,000 per cm. The index is at 1550 nm, from that spectrum alone. The index leaves out the defects' absorption, below the Tauc gap or under 0.25 eV in r²SCAN. A nearly gapless cell's index can be a fifth from the others'.", "check_against_measurements": {"summary": "Against measurements on chalcogenide films and glasses, this method's mean error, and its root-mean-square error in a change, were: density 3% low and 4% (32 cases, and 1 with no value); Young's modulus 14% low and 20% (32 cases); index 7% high and 11% (18 cases); dielectric constant κ 4% high and 24% (8 cases, and 2 with no value); Tauc gap 22% low and 29% (27 cases). Over amorphous materials of all sorts, they were 1% high and 2% for 50 bond lengths, and 1% high and 13% for 53 coordination numbers. Between like materials the Tauc gap did no better than predicting no change. There were too few cases to judge dielectric constant κ. No formation energy or thermal conductivity was compared.", "properties": {"density": {"bar": "met", "least_change_taken_as_resolved": "10%"}, "Young's modulus": {"bar": "missed, with an error in a change of 20%, against a bar of 13% and 44% for predicting no change", "least_change_taken_as_resolved": "22%"}, "refractive index": {"bar": "missed, with an error in a change of 11%, against a bar of 3.5% and 22% for predicting no change", "least_change_taken_as_resolved": "13%"}, "mean bond length": {"bar": "missed, with an error in a change of 2.7% among films, against a bar of 2% and 22% for predicting no change", "least_change_taken_as_resolved": "4%"}, "mean coordination number": {"bar": "missed, with an error in a change of 13% (15% among films), against a bar of 10% and 69% for predicting no change", "least_change_taken_as_resolved": "17%"}}, "failed": {"Tauc gap, between like materials": "an error in a change of 29%, against a bar of 9% and 24% for predicting no change"}}, "atoms_in_the_cell": {"Se": 18, "Si": 5, "Te": 77}, "density_g_per_cm3": 5.447, "youngs_modulus_gpa": 17.904, "mean_coordination": 2.28, "mean_bond_length_angstrom": 2.718, "formation_energy_ev_per_atom": 0.055, "bulk_modulus_gpa": 15.046, "shear_modulus_gpa": 6.877, "failures": [], "structure_from_the_learned_potential": {"cubic_cell_side_angstrom": 15.113, "positions_angstrom": {"Se": [[1.81, 1.365, 7.896], [1.006, 0.955, 15.018], [5.206, 1.518, 5.841], [2.824, 4.258, 6.158], [10.735, 5.295, 9.381], [2.899, 13.574, 6.045], [8.944, 6.067, 13.099], [2.178, 1.272, 11.374], [6.562, 12.743, 6.824], [12.736, 6.321, 13.03], [4.595, 14.428, 9.408], [2.507, 4.697, 9.835], [4.697, 3.976, 2.853], [4.917, 10.582, 1.78], [2.352, 1.242, 3.831], [10.661, 5.722, 1.781], [14.535, 14.311, 2.97], [5.34, 14.085, 3.1]], "Si": [[4.471, 13.007, 7.598], [2.379, 15.001, 9.558], [1.479, 2.704, 9.725], [3.801, 2.822, 4.619], [4.044, 15.037, 4.692]], "Te": [[3.851, 13.43, 13.671], [9.555, 1.189, 11.345], [14.114, 3.288, 9.943], [14.9, 4.992, 13.661], [2.548, 10.003, 12.168], [5.019, 7.394, 14.747], [13.237, 0.565, 9.109], [8.72, 0.964, 5.707], [14.505, 10.135, 7.481], [14.259, 5.296, 1.487], [8.765, 6.809, 10.015], [4.465, 7.854, 10.403], [7.257, 9.063, 0.332], [2.566, 9.424, 2.039], [5.075, 3.818, 9.399], [13.937, 7.204, 7.471], [5.143, 9.053, 5.73], [14.114, 9.519, 14.119], [8.194, 3.245, 4.038], [5.858, 11.122, 12.375], [8.534, 11.976, 12.346], [5.569, 11.501, 4.093], [9.347, 2.649, 0.23], [14.944, 8.049, 2.867], [14.334, 10.542, 4.279], [0.286, 7.058, 10.025], [0.971, 12.922, 9.872], [8.135, 13.636, 14.749], [11.3, 0.201, 13.306], [8.869, 11.832, 1.612], [2.005, 4.644, 2.01], [9.98, 3.316, 7.845], [10.606, 10.002, 7.812], [13.345, 13.683, 5.274], [11.602, 11.471, 2.097], [14.145, 4.283, 7.071], [1.604, 6.552, 4.54], [5.144, 5.116, 6.899], [3.334, 10.991, 8.669], [8.128, 5.44, 1.707], [10.262, 15.008, 3.698], [12.674, 14.66, 1.237], [11.103, 4.343, 13.067], [12.089, 11.494, 14.174], [11.816, 2.522, 4.133], [1.464, 7.507, 12.936], [0.843, 11.573, 13.736], [14.115, 14.295, 11.465], [14.243, 9.606, 10.436], [5.461, 6.165, 12.37], [13.272, 2.283, 13.41], [4.652, 6.873, 4.022], [11.1, 8.33, 1.864], [1.111, 11.801, 2.552], [7.605, 0.895, 1.765], [11.509, 8.45, 4.647], [7.677, 2.274, 9.012], [12.891, 2.358, 1.343], [7.888, 2.853, 12.978], [2.385, 9.493, 6.528], [6.678, 9.512, 10.149], [5.72, 0.507, 13.196], [2.746, 14.458, 0.853], [12.221, 11.938, 11.279], [9.455, 8.488, 13.694], [12.247, 12.851, 8.07], [7.86, 12.688, 9.374], [11.485, 9.034, 10.757], [8.465, 8.202, 7.579], [8.785, 5.391, 5.815], [7.679, 7.239, 3.845], [10.053, 10.753, 5.11], [5.306, 1.963, 0.412], [13.263, 5.076, 4.354], [13.637, 1.334, 6.036], [2.27, 3.176, 14.628], [9.916, 14.342, 8.686]]}}, "structure_relaxed_by_dft": {"cubic_cell_side_angstrom": 15.142, "positions_angstrom": {"Se": [[1.781, 1.359, 7.96], [1.046, 1.14, 15.121], [5.164, 1.519, 6.061], [2.988, 4.407, 6.258], [10.584, 4.916, 9.158], [2.843, 13.631, 6.091], [8.96, 6.191, 13.257], [1.992, 1.111, 11.446], [6.499, 12.767, 6.8], [12.749, 6.648, 13.35], [4.592, 14.478, 9.436], [2.339, 4.579, 10.038], [4.872, 3.944, 2.952], [4.896, 10.81, 1.718], [2.392, 1.375, 3.938], [10.914, 5.712, 1.834], [14.859, 14.579, 2.934], [5.304, 14.169, 3.193]], "Si": [[4.422, 13.051, 7.629], [2.356, 14.982, 9.581], [1.274, 2.591, 9.825], [3.891, 2.895, 4.757], [4.024, 15.107, 4.793]], "Te": [[3.877, 13.607, 13.817], [9.757, 1.048, 11.243], [13.938, 3.048, 10.012], [14.922, 5.274, 13.981], [2.528, 10.126, 12.138], [5.206, 7.041, 15.004], [13.255, 0.519, 8.901], [8.292, 0.738, 5.45], [14.701, 10.408, 7.164], [14.308, 5.348, 1.793], [8.743, 6.55, 9.844], [4.457, 7.702, 10.592], [7.078, 9.096, 0.35], [2.638, 9.527, 1.904], [4.841, 3.612, 9.731], [14.043, 7.16, 7.697], [5.258, 9.021, 5.794], [14.213, 9.7, 14.211], [8.097, 3.102, 3.828], [5.926, 11.154, 12.412], [8.669, 11.725, 12.237], [5.602, 11.551, 4.15], [9.494, 2.804, 15.119], [14.957, 7.957, 2.793], [14.321, 10.78, 4.289], [0.387, 7.202, 10.203], [0.99, 12.867, 9.847], [8.397, 13.548, 14.496], [11.478, 0.366, 13.364], [8.712, 11.899, 1.566], [2.345, 4.617, 2.105], [9.578, 2.996, 7.672], [10.624, 9.876, 7.913], [13.725, 13.806, 5.167], [11.434, 11.487, 2.049], [14.477, 4.679, 6.578], [1.74, 6.835, 4.522], [5.239, 4.985, 7.345], [3.392, 11.004, 8.687], [8.341, 5.464, 1.644], [10.326, 14.859, 3.882], [12.973, 14.792, 1.215], [11.163, 4.61, 13.045], [12.128, 11.685, 14.241], [11.556, 2.262, 4.267], [1.467, 7.734, 13.156], [0.937, 11.721, 13.787], [14.094, 14.288, 11.383], [14.141, 9.661, 10.403], [5.399, 5.904, 12.465], [13.35, 2.527, 13.62], [4.717, 7.081, 3.916], [11.294, 8.436, 1.968], [1.19, 11.816, 2.583], [7.811, 0.884, 1.414], [11.287, 8.644, 4.83], [7.509, 1.979, 9.19], [12.771, 2.43, 1.378], [8.152, 2.904, 12.677], [2.367, 9.49, 6.561], [6.63, 9.381, 10.29], [5.604, 0.665, 13.03], [2.844, 14.719, 0.951], [12.288, 12.156, 11.282], [9.497, 8.533, 14.021], [12.281, 12.647, 7.85], [7.88, 12.614, 9.284], [11.52, 8.658, 10.429], [8.415, 8.128, 7.573], [8.715, 5.211, 5.722], [7.751, 7.209, 3.768], [9.305, 10.514, 5.016], [5.495, 2.018, 0.267], [12.776, 5.163, 4.412], [13.696, 1.402, 5.966], [2.372, 3.323, 14.716], [9.959, 14.161, 8.44]]}}, "run_times": ["melt and quench on a learned NEP in LAMMPS, and an anneal on PET-MAD-S 1.6, 6 runs (100 atoms): 931 to 2,088 s each on 4 vCPUs (AMD EPYC).", "r²SCAN+rVV10 relaxation in VASP, 6 runs (100 atoms): 1,238 to 3,254 s each on 16 vCPUs (AMD EPYC, Intel Xeon).", "a step, with no result, 4 runs: 95 to 146 s each on 16 vCPUs (AMD EPYC).", "r²SCAN+rVV10 elastic constants in VASP, 6 runs (100 atoms): 1,051 to 2,745 s each on 16 vCPUs (AMD EPYC).", "HSE06 levels in VASP, 4 runs (100 atoms): 239 to 586 s each on 16 vCPUs (AMD EPYC).", "r²SCAN optical spectrum in VASP, 4 runs (100 atoms): 792 to 1,034 s each on 16 vCPUs (AMD EPYC)."]}